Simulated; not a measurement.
{"title": "the first reaction of F• near the Sn–Si back bond of (*Si)₂SnF₂, on Si(100)-(2×1), with one F on each dimer atom (after 1 F₂)", "sort": "an etchant's first reaction at a bond", "process": "chemical etching, by neutral molecules or atoms in a vacuum, with no ions, light or solvent", "equation": "the surface + F(g) → F (on the site's own Sn49), with none of the surface's bonds parted", "notation": "A star marks an atom that is bound to the rest of the solid, a dot a dangling bond, and (g) one molecule or atom in the gas.", "surface": "Si(100)-(2×1), with one F on each dimer atom. Sn took the place of the reacting Si atom. The surface had already been through (*Si)₂(*SiF)SnF + F₂(g) → (*Si)₂SnF₂ + *SiF₂. Each earlier step gave the lowest such product that a search found, whatever its barrier.", "molecules": ["F, fluorine atom"], "method": {"slab": "The slab was cut from the bulk crystal, with 7 atomic layers and an H-capped back. The lowest 2 layers and their H are held. For this record DFT relaxed all but the 32 held atoms of the slab's 82 (SnSi₅₅H₁₆F₁₀), in a periodic cell of 10.87 by 10.87 Å at 90° (1.18 nm²) that is 25 Å high.", "dft": "Plane-wave PAW DFT, with a cutoff of 570 eV (around which the plane waves fade out), a 2×2 mesh of k-points shifted from Γ by 0.5 and 0.5 of a step, Gaussian smearing of 0.01 eV and a dipole correction. Each gas is one molecule in a box, at the same cutoff. Structures were converged on r²SCAN+rVV10's own forces, to 0.03 eV/Å unless a doubt says otherwise, by our optimiser, in which a learned potential only chooses the next point. Each energy is then a single point with a search for lower electronic states, magnetic ones included. The values in HSE06-D3(BJ), rev-vdW-DF2 and RPBE are such single points on r²SCAN+rVV10's structures, and not those methods' own minima or saddles. RPBE has no dispersion term, so can put a state that dispersion binds, as it does a large adsorbed molecule, far too high.", "search": "Paths were searched with the potential PET-MAD (PET-MAD-S 1.6, learned from r²SCAN without spin), with D3(BJ) added. From 3 choices of reacting atoms it relaxed 96 poses with the bonds half made, tried to climb from 4 of them to saddles, and drove the bonds from 10 other starts, and found 9 paths, repeats included. The choices were of these sorts: at the reacting atom; at its neighbour. 5 of the lowest paths were then tried in DFT. The record gives one that runs downhill from the gas if there is one, and otherwise the lowest, preferring those without side reactions. Each saddle has a negative curvature in DFT, and was followed down on both sides. A lower path, or another reaction altogether, may exist. Any barrier between the gas and the path's start wasn't searched for in DFT. Beside those counts, a second search from 24 new starts, with another learned potential, offered DFT two further paths. Paths that begin after some other reaction were refused. That was so for 3 of the first search's tries, so another reaction may come first.", "zero_point_terms": "They are harmonic, from the vibrations of 7 atoms at and around the reacting bonds, with all the others held.", "warnings": "The optimiser's points go through the program's interface for dynamics, which can warn of a trajectory's energy whenever the search jumps to an unrelated structure. A real change of electronic state at a given structure shows against its single point, and is then listed as a doubt."}, "known_errors": ["For five abstractions of H from silanes and germane by H or Br atoms in the gas, whose measured activation energies are 0.03 to 0.22 eV, r²SCAN+rVV10 and HSE06-D3(BJ) gave no barrier, and CCSD(T) on r²SCAN+rVV10's paths was 67% too low, so all missed our mark. The highest step of one atom's removal didn't predict the measured activation energies of eight whole etches of Si and SiO₂, and missed our mark. Three of those, all by halogens or their atoms, had a stage for which no path to a stable product was found, and the other five were off by 0.8 eV on average (about 80%).", "In a random 44 steps with a whole barrier, a harder search from another seed moved that by a mean 0.04 eV (3%), and lowered no highest saddle by over 0.05 eV, but in two it found only a barrier 0.3 or 0.5 eV (5 or 48%) higher. Of eight with a partial or stray path, it lowered one by 1.05 eV (75% of those barriers' mean). Of 11 with no barrier, it gave a saddle in one. ", "Energies are electronic ones, extrapolated to no smearing, with no zero-point, thermal or entropy terms and no spin–orbit coupling. They hold for this slab and coverage, and the slab's size wasn't varied for this case.", "A surface that earlier steps prepared may not be in its lowest form. ", "Only this bond was searched, so the etchant may react more easily at another. "], "doubts": ["Semilocal DFT spreads an unpaired electron too widely, which usually lowers a radical's barriers, and can remove them.", "Some of these results are doubtful; see the notes after them."], "reacting_bonds": {"mechanism_searched": "A search for the cleavage of just this bond found no path from the whole etchant and surface. So this one asked only for the radical's binding to either of its atoms, and the equation tells what followed.", "how_the_search_began": "at the reacting atom", "bonds_to_form": ["Sn49–F83"]}, "outcome": "One saddle was found on the path. The etchant first binds elsewhere (Si45–F83), so the path starts from there.", "values": [{"quantity": "barrier, from where the etchant first binds", "definition": "The energy of the saddle less that of the path's start.", "eV": {"r²SCAN+rVV10": 0.07, "HSE06-D3(BJ)": 0.09, "rev-vdW-DF2": 0.07, "RPBE": 0.02}, "agreement": "The slab's 3 methods with dispersion span 0.02 eV.", "zero_point_term_to_add_eV": {"r²SCAN+rVV10": -0.02}}, {"quantity": "saddle's energy from the gas", "definition": "The energy of the saddle less that of the reactants apart. It's negative where the saddle lies below the gas's level.", "eV": {"r²SCAN+rVV10": -3.09, "HSE06-D3(BJ)": -2.54, "rev-vdW-DF2": -3.43, "RPBE": -2.92}, "agreement": "The slab's 3 methods with dispersion agree on the sign, and span 0.89 eV, or 29% of r²SCAN+rVV10's value. RPBE, without dispersion, has the same sign as r²SCAN+rVV10.", "zero_point_term_to_add_eV": {"r²SCAN+rVV10": 0.02}}, {"quantity": "reverse barrier, for a part of the step", "definition": "The energy of the saddle less that of the path's end.", "eV": {"r²SCAN+rVV10": 0.16, "HSE06-D3(BJ)": 0.17, "rev-vdW-DF2": 0.09, "RPBE": 0.14}, "agreement": "The slab's 3 methods with dispersion span 0.08 eV, or 50% of r²SCAN+rVV10's value.", "zero_point_term_to_add_eV": {"r²SCAN+rVV10": -0.02}}, {"quantity": "reaction energy", "definition": "The energy of the path's end less that of the reactants apart. It's negative where the step releases energy. The product is the minimum in which this path ends, and may not be the lowest.", "eV": {"r²SCAN+rVV10": -3.25, "HSE06-D3(BJ)": -2.7, "rev-vdW-DF2": -3.52, "RPBE": -3.07}, "agreement": "The slab's 3 methods with dispersion agree on the sign, and span 0.82 eV, or 25% of r²SCAN+rVV10's value. RPBE, without dispersion, has the same sign as r²SCAN+rVV10.", "zero_point_term_to_add_eV": {"r²SCAN+rVV10": 0.04}}], "notes": ["In the potential, 1 of the 9 paths that were found reached the product with no saddle.", "HSE06-D3(BJ)'s values are less sure, since the program warned of the path's start (gap may close).", "In HSE06-D3(BJ) the atoms' moments differ much from r²SCAN+rVV10's in the path's start."], "states": {"about": "All of these are r²SCAN+rVV10's, unless a key names another method. An atom's number is its place in the cell, and a bonded neighbour is any atom within about 1.3 times the sum of the covalent radii, which at a saddle can be a mere contact. Energies count from the surface before the step, with any arriving gas far away. An imaginary wavenumber is from DFT's curvature along a direction that the optimiser's model gave, so its size is a lower limit. Bader's charges are left out where their basins were doubtful, and on a slab with covalent bonds between like atoms, where their signs can mislead. Löwdin's are on another scale, and are too positive by the electrons that their orbitals miss, as their mean shows. Atoms' moments are Hirshfeld's. A slab's gap and edges are those of the whole thin slab at its k-points, surface states and underside included, so they aren't the material's own. Those points omit Γ, so they can overstate even the slab's gap, and serve only to compare states. The dipole is the whole cell's, and is positive where its positive end is on top.", "in_order": [{"state": "the surface before the step", "is": "a minimum", "bonded_neighbours_Å": {"Sn49": "F81 1.90, F73 1.98, Si41 2.57, Si48 2.57"}, "loewdin_charges_e": {"Sn49": 1.25, "mean of all atoms": 0.04}, "gap_eV": {"r²SCAN+rVV10": 1.39, "HSE06-D3(BJ)": 1.84}, "band_edges_from_the_vacuum_eV": {"r²SCAN+rVV10": {"highest_filled": -6.89, "lowest_empty": -5.5}, "HSE06-D3(BJ)": {"highest_filled": -7.27, "lowest_empty": -5.43}}, "dipole_e_Å": -1.18}, {"state": "the arriving gas", "is": "an atom of F", "bonded_neighbours_Å": {"F83": "none"}, "loewdin_charges_e": {"F83": 0.0, "mean of all atoms": 0.0}, "moments_muB": {"molecule": 1.0, "F83": 1.0}}, {"state": "the path's start", "is": "a minimum", "energy_eV": -3.16, "lengths_Å": {"Sn49–F83": 2.97}, "bonded_neighbours_Å": {"Sn49": "F81 1.90, F73 1.97, Si48 2.61, Si41 2.62", "F83": "Si45 1.69"}, "loewdin_charges_e": {"Sn49": 1.29, "F83": -0.51, "mean of all atoms": 0.04}, "gap_eV": {"r²SCAN+rVV10": 0.0, "HSE06-D3(BJ)": 0.15}, "dipole_e_Å": -1.29, "other_bonds_since_the_reactants": "Si45–F83 formed"}, {"state": "the saddle", "is": "a saddle", "energy_eV": -3.09, "lengths_Å": {"Sn49–F83": 2.24}, "imaginary_wavenumber_per_cm": 73, "bonded_neighbours_Å": {"Sn49": "F81 1.90, F73 1.96, F83 2.24, Si48 2.65, Si41 2.74", "F83": "Si45 1.92, Sn49 2.24"}, "loewdin_charges_e": {"Sn49": 1.4, "F83": -0.51, "mean of all atoms": 0.04}, "gap_eV": {"r²SCAN+rVV10": 0.0, "HSE06-D3(BJ)": 0.0}, "dipole_e_Å": -1.29, "other_bonds_since_the_reactants": "Si45–F83 formed"}, {"state": "the path's end", "is": "a minimum", "energy_eV": -3.25, "lengths_Å": {"Sn49–F83": 1.98}, "bonded_neighbours_Å": {"Sn49": "F81 1.90, F83 1.98, F73 1.98, Si41 2.73, Si48 2.73", "F83": "Sn49 1.98"}, "loewdin_charges_e": {"Sn49": 1.49, "F83": -0.54, "mean of all atoms": 0.04}, "gap_eV": {"r²SCAN+rVV10": 0.0, "HSE06-D3(BJ)": 0.0}, "dipole_e_Å": -1.36}]}, "structures": {"about": "Positions in Å of the reacting groups and the atoms that hold them, with the vacuum along +z. The minima and saddles are r²SCAN+rVV10's. The slab is periodic in its plane, so two bonded atoms may be printed a cell apart.", "the path's start": "Si41 4.23 6.85 13.67; Si45 -1.18 6.56 14.26; Si48 1.29 3.91 13.65; Sn49 2.55 5.57 15.23; F73 1.64 7.30 15.39; F81 2.66 5.27 17.10; F83 -0.41 5.59 15.41", "the saddle": "Si41 4.17 6.81 13.73; Si45 -1.18 6.72 14.09; Si48 1.29 3.92 13.60; Sn49 2.22 5.72 15.30; F73 2.02 7.64 15.67; F81 2.35 5.13 17.10; F83 -0.01 5.90 15.37", "the path's end": "Si41 4.18 6.81 13.71; Si45 -1.39 6.86 13.78; Si48 1.34 3.98 13.71; Sn49 2.32 5.84 15.45; F73 2.29 7.81 15.68; F81 2.81 5.33 17.21; F83 0.35 5.88 15.68"}, "notes_on_the_results": {"doubts": ["One of the potential's lowest adsorbed complexes reacted as DFT relaxed it, by this step or another, so there may be a way with no barrier.", "In the path's start, the saddle and the path's end the total moment doesn't fit the number of electrons, since levels are partly filled over the k-points. That is no true spin state of one reacting site."]}, "run_times": ["r²SCAN+rVV10 relaxation, with the learned potential PET-MAD choosing the steps, 7 runs (80 to 83 atoms): 42 to 3,964 s each on 16 vCPUs (AMD EPYC, Intel Xeon).", "r²SCAN+rVV10 single point, with a search for lower electronic states, 10 runs (80 to 83 atoms): 60 to 244 s each on 16 vCPUs (AMD EPYC, Intel Xeon, Intel Xeon 6975P-C).", "search for the lowest product with the learned potential PET-MAD and D3(BJ), 2 runs (82 to 83 atoms): 139 to 197 s each on 16 vCPUs (AMD EPYC, Intel Xeon).", "r²SCAN+rVV10 relaxation of a molecule in the DFT code, with the learned potential PET-MAD choosing the steps, 2 runs (1 to 2 atoms): 16 to 19 s each on 8 vCPUs (AMD EPYC).", "r²SCAN+rVV10 single point of a molecule in the DFT code, with a search for lower electronic states, 2 runs (1 to 2 atoms): 18 to 22 s each on 8 vCPUs (AMD EPYC).", "relaxations with the learned potential PET-MAD and D3(BJ) (82 atoms): 163 s on 8 vCPUs (AMD EPYC).", "search for the step's paths with the learned potential PET-MAD and D3(BJ), 2 runs (83 atoms): 841 to 4,941 s each on 16 vCPUs (AMD EPYC).", "starts for a second search with the learned potential PET-MAD and D3(BJ), 2 runs (83 atoms): 79 to 192 s each on 8 vCPUs (AMD EPYC, Intel Xeon).", "searches for saddles and their ends with a learned potential, and not DFT, 2 runs (83 atoms): 9 to 42 s each on one shared H100.", "r²SCAN+rVV10 search for saddles and their ends in the DFT code, with the learned potential PET-MAD choosing the steps, 3 runs (83 atoms): 3,612 to 8,360 s each on 16 vCPUs (AMD EPYC, Intel Xeon).", "single points on a second search's paths with the learned potential PET-MAD and D3(BJ) (83 atoms): 58 s on 4 vCPUs (AMD EPYC).", "rev-vdW-DF2 single point of a molecule in the DFT code, with a search for lower electronic states (1 atoms): 17 s on 8 vCPUs (AMD EPYC).", "RPBE single point of a molecule in the DFT code, with a search for lower electronic states (1 atoms): 8 s on 8 vCPUs (AMD EPYC).", "HSE06-D3(BJ) single point of a molecule in the DFT code, with a search for lower electronic states (1 atoms): 10 s on 8 vCPUs (AMD EPYC).", "rev-vdW-DF2 single point, with a search for lower electronic states (82 atoms): 90 s on 16 vCPUs (Intel Xeon).", "RPBE single point, with a search for lower electronic states (82 atoms): 47 s on 16 vCPUs (AMD EPYC).", "HSE06-D3(BJ) single point, with a search for lower electronic states (82 atoms): 26 s on one H100.", "rev-vdW-DF2 single points on 3 structures in the DFT code, with a search for lower electronic states (83 atoms): 255 s on 16 vCPUs (Intel Xeon).", "RPBE single points on 3 structures in the DFT code, with a search for lower electronic states (83 atoms): 241 s on 16 vCPUs (Intel Xeon).", "HSE06-D3(BJ) single points on 3 structures in the DFT code, with a search for lower electronic states (83 atoms): 59 s on one H100.", "r²SCAN+rVV10 force constants by finite differences in the DFT code, 4 runs (82 to 83 atoms): 548 to 1,787 s each on 16 vCPUs (AMD EPYC 9755, Intel Xeon 6975P-C).", "r²SCAN+rVV10 force constants by finite differences in the DFT code (1 atoms): 24 s on 8 vCPUs (AMD EPYC).", "search for open lines to the bond with the learned potential PET-MAD and D3(BJ) (83 atoms): 409 s on 16 vCPUs (Intel Xeon).", "r²SCAN+rVV10 search for a direct attack in the DFT code, with the learned potential PET-MAD choosing the steps, 5 runs (83 atoms): 1,903 to 4,288 s each on 16 vCPUs (Intel Xeon)."]}